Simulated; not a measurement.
{"formula": "K2CrO4", "space_group": "Pnma", "property": "relaxed structure and ground state", "method": {"name": "LAK", "program": "VASP 6.6.1", "in_general": "The crystal is relaxed with density functional theory in VASP, a plane-wave PAW code, using LAK, a meta-GGA functional, with spin. DFT starts from a learned potential's guess (PET-MAD or PET-OMat) where that lies near the starting structure, and from the starting structure too where the guess goes far. A few collinear magnetic orders are tried wherever a moment survives, and the relaxation keeps the starting symmetry unless such an order lowers it. All this is at 0 K, for perfectly ordered crystals, without zero-point energy, spin–orbit coupling, a Hubbard U or long-range dispersion forces. VASP gives the energies, forces and stresses, and our own optimiser moves the atoms and the cell, with the stress corrected for the finite cutoff."}, "structure": {"cell": {"a": 7.589, "b": 5.837, "c": 10.291}, "sites": [["K", "4c", 0.0131, 0.25, 0.1997], ["K", "4c", 0.3369, 0.25, 0.9153], ["Cr", "4c", 0.2716, 0.25, 0.5777], ["O", "4c", 0.1993, 0.25, 0.4262], ["O", "4c", 0.488, 0.25, 0.5808], ["O", "8d", 0.1955, 0.0196, 0.6513]], "relaxed_in": "LAK", "starting_structure": "a measured one from the Crystallography Open Database", "before_relaxation": {"space_group": "Pnma", "cell": {"a": 7.663, "b": 5.922, "c": 10.388}, "sites": [["K", "4c", 0.0111, 0.25, 0.1998], ["K", "4c", 0.3346, 0.25, 0.9145], ["Cr", "4c", 0.271, 0.25, 0.5794], ["O", "4c", 0.1976, 0.25, 0.43], ["O", "4c", 0.4845, 0.25, 0.58], ["O", "8d", 0.1978, 0.0233, 0.6529]]}}, "values": {"volume_Å3_per_atom": 16.28, "density_g_per_cm3": 2.83, "formation_energy_eV_per_atom": -2.17, "band_gap_eV": 3.36, "least_direct_gap_eV": 3.36, "magnetic_order": "none"}, "measured": ["Measured at an unlisted temperature: a = 7.663 Å, b = 5.922 Å and c = 10.388 Å (McGinnety, Acta Crystallographica B, 1972; COD 9007570). The relaxed volume is 3.3% smaller. In the measured cell, the relaxed fractional coordinates put every atom within 0.05 Å of its measured place."], "notes_on_the_results": {"notes": ["Relaxed K₂CrO₄: space group Pnma, 28 atoms in the primitive cell, 16.28 Å³ per atom, 2.83 g/cm³", "Neighbours: K1 has 9 O at 2.71 to 3.17 Å. K2 has 10 O at 2.65 to 3.22 Å [1 more O at 3.63 Å]. Cr has 4 O (1 at 1.64 and 3 at 1.65 Å) [CrO₄ tetrahedron]. O1 has 1 Cr at 1.65 Å and 5 K at 2.71 to 3.20 Å. O2 has 1 Cr at 1.64 Å and 4 K (1 at 2.65, 1 at 2.89 and 2 at 3.17 Å). O3 has 1 Cr at 1.65 Å and 5 K at 2.71 to 3.22 Å. The shortest K–Cr distance is 3.30 Å and K–K 3.82 Å.", "Formation energy: −2.170 eV per atom, from bcc K (space group Im-3m), antiferromagnetic bcc Cr (space group Im-3m) and O₂ molecules.", "Magnetism: no moments survive from a start with parallel spins.", "Band gap (LAK): 3.36 eV, direct, at Γ."]}, "run_times": {"this_calculation": ["The learned potential PET-OMat, first guess at the structure, which DFT may not use (28 atoms): 11 s on 4 vCPUs (AMD EPYC).", "VASP, LAK single point (28 atoms, 12 k-points, spin-polarised, light settings): 13 min on 4 vCPUs (AMD EPYC).", "VASP, LAK single point (28 atoms, 48 k-points): 6.8 min on 16 vCPUs (AMD EPYC).", "The learned potential PET-OMat, finite-difference Hessian to precondition DFT's relaxation (28 atoms): 13 s on 4 vCPUs (AMD EPYC).", "VASP, LAK relaxation (28 atoms, 12 k-points, 6 steps): 11 min on 16 vCPUs (AMD EPYC).", "VASP, LAK single point with band energies (28 atoms, 24 k-points, bands at 72 k-points): 16 min on 16 vCPUs (AMD EPYC).", "Together these used 9.9 vCPU-hours."]}}